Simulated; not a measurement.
{"formula": "Ca2CoSn2", "space_group": "C2/m", "property": "Bader charges", "method": {"name": "r²SCAN, with Bader's analysis of the density", "program": "our DFT code", "known_error": "In our tests on over 100 crystals, our DFT code's and VASP's mean charges of an element differed by 0.01 e in the median, and by about 0.3 e at most, in perchlorates, where our DFT code's match a calculation with all the electrons."}, "notes": ["Sites are numbered by element in the order of the structure's list, and are given only where an element's atoms differ by 0.05 e or more.", "A Bader charge is not an oxidation state: in a salt it's usually smaller, and in an alloy it also counts how the atoms share the space.", "Our own script averages the atoms' charges, and gives any maximum of the density on a bond between two like atoms of a non-metal or metalloid to those atoms.", "Electrons between the atoms, as in an electride, count as an atom's unless the density has a maximum there.", "The values leave out spin–orbit coupling.", "The remaining notes are on the crystal's structure and ground state.", "r²SCAN puts the magnetic metals Cr, Fe and Co too low in energy beside many of their compounds, so one that has been made can seem unstable, most of all where that element is among its competing phases.", "A non-collinear magnetic order, of which none was calculated, may be lower.", "r²SCAN can give a metal moments that are too large, or that the real one lacks, and can choose the wrong order."], "caution": "The crystal's structure or ground state is in some doubt; see the notes after the results.", "structure": {"cell": {"a": 11.312, "b": 4.62, "c": 11.107, "beta": 118.91}, "sites": [["Ca", "4i", -0.0094, 0, 0.1647], ["Ca", "4i", 0.1846, 0, 0.6036], ["Co", "4i", 0.2802, 0, 0.1333], ["Sn", "4i", 0.345, 0, 0.9319], ["Sn", "4i", 0.4885, 0, 0.6279]], "relaxed_in": "r²SCAN", "starting_structure": "a calculated one from the Alexandria database"}, "values": {"mean_charges_e": {"Ca": 1.36, "Co": -0.41, "Sn": -1.16}, "charges_of_unlike_sites_e": {"Sn1": -0.82, "Sn2": -1.49}, "mean_basin_volumes_Å3": {"Ca": 15.4, "Co": 20.6, "Sn": 37.8}}, "ground_state": {"method": "r²SCAN", "program": "our DFT code", "energy_above_hull_meV_per_atom": 129, "magnetic_order": "antiferromagnetic"}, "notes_on_the_results": {"notes": ["The remaining notes are on the crystal's structure and ground state.", "In its magnetic order, a distortion strains the crystal by up to 0.3% and shifts atoms by up to 0.02 Å, which is averaged out in the structure that is given."]}, "run_times": {"this_property": ["Our DFT code, r²SCAN single point with Bader charges (20 atoms, 256 k-points, spin-polarised): 6.6 min on 16 vCPUs (Intel Xeon)."]}}